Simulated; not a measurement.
{"formula": "ScPd2In", "space_group": "Fm-3m", "property": "relaxed structure and formation energy", "method": {"name": "r²SCAN", "program": "dft", "known_error": "On alloys and other crystals with few anions or none in our tests, it missed measured formation enthalpies by 0.05 eV per atom and volumes by 1.5% on average."}, "notes": ["A learned potential took the relaxation's first steps, and DFT finished it. No distortion of lower symmetry was looked for, except any that an order of spins or orbitals brings, so the crystal may be unstable against one.", "The hull is built from a list of measured and predicted phases of these elements, in the same method. Most of those were relaxed by a learned potential and then loosely by DFT, which in a few left the potential's cell as it was.", "In our tests the cohesive energies of 22 transition metals missed by 0.4 eV per atom on average, and a compound carries its elements' errors in proportion.", "The states at the Fermi level are averaged over about 0.1 eV.", "Our list of phases has no other structure of this formula, so none was compared."], "values": {"formation_energy_eV_per_atom": -0.882, "energy_above_hull_meV_per_atom": 0, "cohesive_energy_eV_per_atom": 4.54, "band_gap_eV": 0.0, "states_at_fermi_level_per_eV_per_atom": 0.48, "unenhanced_sommerfeld_coefficient_mJ_per_K2_per_mol_of_atoms": 1.12, "density_g_per_cm3": 8.88, "volume_Å3_per_atom": 17.41, "magnetic_order": "none", "dimensions_of_bonding": 3, "is_polar": false, "nearest_neighbours_Å": {"Pd–In": 2.83, "Sc–Pd": 2.83}, "neighbours": {"Sc": "8 Pd at 2.83 Å and 6 In at 3.27 Å", "Pd": "4 In at 2.83 Å, 4 Sc at 2.83 Å and 6 Pd at 3.27 Å", "In": "8 Pd at 2.83 Å and 6 Sc at 3.27 Å"}, "lowest_mixture_of_other_formulas": [{"formula": "ScPd3In2", "space_group": "P-3m1", "share_of_atoms": 0.5, "formation_energy_eV_per_atom": -0.778, "structure_is_from": "Alexandria"}, {"formula": "Sc2Pd3In", "space_group": "P-3m1", "share_of_atoms": 0.5, "formation_energy_eV_per_atom": -0.887, "structure_is_from": "Alexandria"}], "energy_above_that_mixture_meV_per_atom": -49}, "structure": {"cell": {"a": 6.531}, "sites": [["Sc", "4a", 0, 0, 0], ["Pd", "8c", 0.25, 0.25, 0.25], ["In", "4b", 0.5, 0.5, 0.5]], "relaxed_in": "r²SCAN", "before_relaxation": {"source": "a calculated one from the Materials Project", "space_group": "Fm-3m", "cell": {"a": 6.544}, "sites": [["Sc", "4a", 0, 0, 0], ["Pd", "8c", 0.25, 0.25, 0.25], ["In", "4b", 0.5, 0.5, 0.5]]}}, "notes_on_the_results": {"notes": ["The formation energy is relative to hcp Sc (ferromagnetic in r²SCAN, unlike the real metal; the moments lower it by about 40 meV per atom), fcc Pd (ferromagnetic in r²SCAN, unlike the real metal; the moments lower it by about 10 meV per atom) and tetragonal In.", "The relaxed crystal is itself among the listed phases, one from the Materials Project, and the Materials Project or the COD lists a sample in its space group.", "No lower state came from starting with parallel or opposed spins."]}, "run_times": {"relaxation_and_ground_state": ["r²SCAN single point, 7 runs: from 3 s (4 atoms, 8×8×8 k-mesh, light settings) to 32 s (8 atoms, 256 k-points, spin-polarised, light settings) on 4 vCPUs, summing to 86 s.", "r²SCAN relaxation, 2 runs (4 atoms, 4 steps): 5 s (8×8×8 k-mesh) and 30 s (15×15×15 k-mesh) on 4 vCPUs.", "r²SCAN single point with band energies (4 atoms, 9×9×9 k-mesh, bands at 108 k-points): 3 s on 4 vCPUs (AMD EPYC).", "Together these used 8.3 vCPU-minutes."]}}